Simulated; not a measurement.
{"formula": "Sr2Bi2O5", "space_group": "Pnma", "property": "lattice thermal conductivity", "of": {"temperature_K": 300}, "method": {"name": "the phonons' Boltzmann equation with three-phonon, four-phonon and isotope scattering, and wave-like tunnelling between branches, on forces from r²SCAN", "program": "The DFT code, phono3py 4.13 and FourPhonon 1.3, with our own scripts for the force constants", "known_error": "In our test of r²SCAN near 300 K on 44 crystals that are bonded in three dimensions, it lay typically 13% above single crystals' measured values and 50% above polycrystals', and one in ten was off by a factor of 2."}, "notes": ["The crystal is taken as perfectly ordered, and any mixing of its elements on one kind of site, as in a solid solution, would usually lower the conductivity, and greatly if their masses differ widely.", "The conductivity is a mean over directions, for the perfect lattice as it is at 0 K, whether or not that survives to this temperature.", "The force constants were fitted to the forces in 40 randomly displaced supercells, with Born charges found by perturbation theory with r²SCAN.", "The strongest bonds set the cubic forces' share, which says little of a loosely held atom.", "The carriers' medians are weighted by the heat that each mode carries, and that of the free path needn't be the product of the other two. These medians follow whichever modes still carry the heat, so more scattering can raise them.", "The carriers' speed along a direction is only its part that way, and the figures that name no direction are of the mean.", "Branches are counted from the lowest at each wavevector.", "The phonons' mesh has 147 wavevectors, and a listed mode's share of the heat is that of all its equivalent wavevectors together. The modes nearest Γ also stand for the longer waves that the mesh misses, so their shares, and those of the lowest frequencies, depend on the mesh.", "Tunnelling between branches is in the conductivity, and is left out of the shares of the heat and of the medians. Tunnelling isn't calculated again for any figure in grains, with one isotope or without four-phonon scattering.", "The grains' walls are taken to scatter every phonon.", "Wavevectors q are in the reciprocal axes of the conventional cell.", "The vibrations are calculated without spin–orbit coupling, which can shift them with such heavy atoms."], "caution": "The crystal's structure or ground state is in some doubt; see the notes after the results.", "structure": {"cell": {"a": 14.389, "b": 6.184, "c": 7.671}, "sites": [["Sr", "4c", 0.0533, 0.25, 0.1233], ["Sr", "4c", 0.0661, 0.25, 0.6267], ["Bi", "4c", 0.3089, 0.25, 0.3691], ["Bi", "4c", 0.3162, 0.25, 0.8837], ["O", "4c", 0.2582, 0.25, 0.6283], ["O", "8d", 0.0863, 0.5102, 0.3674], ["O", "8d", 0.0928, 0.511, 0.8821]], "relaxed_in": "r²SCAN", "starting_structure": "a calculated one from the Materials Project"}, "values": {"conductivity_W_per_m_K": 3.0, "conductivity_by_axis_W_per_m_K": {"a": 1.8, "b": 3.3, "c": 3.8}, "isotopically_pure_conductivity_W_per_m_K": 3.0, "conductivity_in_100_nm_grains_W_per_m_K": 2.0, "lattice_thermal_diffusivity_mm2_per_s": 1.6, "isochoric_heat_capacity_MJ_per_m3_K": 1.87, "heat_carriers": {"median_free_path_nm": 45, "median_speed_km_per_s": 1.8, "median_lifetime_ps": 23, "percent_of_heat_capacity_that_carries_half_the_heat": 0.72}, "heat_carriers_along_the_best_direction": {"median_speed_km_per_s": 1.4, "median_lifetime_ps": 23, "percent_of_heat_capacity_that_carries_half_the_heat": 0.59}, "heat_carriers_along_the_worst_direction": {"median_speed_km_per_s": 1.2, "median_lifetime_ps": 24, "percent_of_heat_capacity_that_carries_half_the_heat": 0.28}, "frequency_below_which_heat_is_carried_cm-1": {"50%": 35, "90%": 102}, "percent_of_heat_by_frequency_cm-1": {"0 to 20": 18, "20 to 40": 41, "40 to 60": 23, "60 to 80": 5, "80 to 100": 2, "100 to 120": 2, "120 to 140": 1, "140 to 160": 1, "160 to 180": 1, "over 180": 5}, "percent_of_heat_by_branch": {"1": 20, "2": 20, "3": 19, "4": 5, "5": 8, "6": 3, "7 to 108": 24}, "modes_that_carry_the_most_heat": [{"branch": 3, "at": "q = (0, 1/7, 0)", "equivalent_wavevectors": 2, "frequency_cm-1": 34, "speed_km_per_s": 4.0, "lifetime_ps": 48, "percent_of_heat": 4.6}, {"branch": 3, "at": "q = (0, 0, 1/7)", "equivalent_wavevectors": 2, "frequency_cm-1": 24, "speed_km_per_s": 3.7, "lifetime_ps": 64, "percent_of_heat": 3.8}, {"branch": 2, "at": "q = (1/3, 1/7, 1/7)", "equivalent_wavevectors": 8, "frequency_cm-1": 27, "speed_km_per_s": 2.2, "lifetime_ps": 43, "percent_of_heat": 3.7}, {"branch": 2, "at": "q = (0, 0, 1/7)", "equivalent_wavevectors": 2, "frequency_cm-1": 12, "speed_km_per_s": 2.0, "lifetime_ps": 180, "percent_of_heat": 3.1}, {"branch": 2, "at": "q = (0, 1/7, 1/7)", "equivalent_wavevectors": 4, "frequency_cm-1": 23, "speed_km_per_s": 2.4, "lifetime_ps": 56, "percent_of_heat": 3.0}, {"branch": 1, "at": "q = (1/3, 0, 0)", "equivalent_wavevectors": 2, "frequency_cm-1": 14, "speed_km_per_s": 1.7, "lifetime_ps": 150, "percent_of_heat": 3.0}, {"branch": 1, "at": "q = (0, 0, 1/7)", "equivalent_wavevectors": 2, "frequency_cm-1": 10, "speed_km_per_s": 1.7, "lifetime_ps": 200, "percent_of_heat": 2.7}, {"branch": 3, "at": "q = (0, 1/7, 1/7)", "equivalent_wavevectors": 4, "frequency_cm-1": 38, "speed_km_per_s": 3.1, "lifetime_ps": 28, "percent_of_heat": 2.7}], "heat_capacity_weighted_anharmonic_linewidth_percent_of_frequency": 3.0, "cubic_forces_at_classical_thermal_displacements_percent_of_harmonic": 19, "four_phonon_percent_of_heat_carrying_phonons_scattering": 6, "tunnelling_percent_of_conductivity": 9}, "ground_state": {"method": "r²SCAN", "program": "dft", "energy_above_hull_meV_per_atom": 0, "magnetic_order": "none"}, "notes_on_the_results": {"notes": ["The conductivity would be 6% higher without four-phonon scattering, and unchanged in the relaxation-time approximation.", "Our own correction for the longest sound waves, which phono3py's mesh samples poorly, gives 15% of the conductivity.", "A separate calculation of its harmonic spectrum, by frozen waves, found no imaginary mode at its own wavevectors.", "The remaining notes are on the crystal's structure and ground state.", "Learned potentials relaxed some other structures of this formula and put them higher, and DFT didn't calculate them, so one may still be lower.", "Without spin–orbit coupling, a wide gap in r²SCAN of an oxide of Bi is typically within about 10% of the measured edge of absorption."]}, "run_times": {"this_property": ["Drawing of randomly displaced supercells: 3 s on 4 vCPUs (AMD EPYC).", "r²SCAN single point, 44 runs: from 13 s (108 atoms, 2 k-points) to 72 s (180 atoms, 4 k-points) on 16 vCPUs, summing to 20 min.", "r²SCAN DFPT permittivity and Born charges with their ground state (36 atoms, 24 k-points, further k-points of its own for the field's response): 96 s on 16 vCPUs (AMD EPYC).", "phono3py and FourPhonon, phonon Boltzmann transport with three-phonon scattering and randomly sampled four-phonon processes, after a fit of force constants to given forces (36 atoms, 147 three-phonon q-points): 9.3 min on 16 vCPUs (AMD EPYC).", "Together these used 8.4 vCPU-hours."]}}